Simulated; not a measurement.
{"material": "amorphous Ga₀.₉Nb₀.₁O₁.₆ on GaN", "family": "amorphous insulators on GaN and silicon carbide", "design": {"channel": "GaN", "host": "Ga", "guest": "Nb", "share": 0.1, "nitrogen": 0}, "what": "one cell of amorphous Ga₀.₉Nb₀.₁O₁.₆", "formula": "Ga41Nb5O74", "method": "Quenched from the melt with the learned potential PET-MAD, which also gave the vibrations, and relaxed with its cell in r²SCAN (our DFT code). The gap with vibrations is from one snapshot, so its difference from the gap at rest is noisy. A gap is at Γ. It passes over one filled level for every 20 anions, and up to as many empty ones that are spread over fewer than ten atoms. The optical permittivity is from r²SCAN in VASP.", "check_against_measurements": {"summary": "Barriers for holes were compared with 18 photoemission values from three groups, mostly of simple oxides on GaN. A change of insulator within one group's values was 0.63 eV off, against 1.03 eV for predicting no change, but among the metal oxides alone it was hardly better than predicting no change. Barriers for electrons failed the same check (1.6 eV off, no better than no change), and oxynitrides, the interface's own dipole and the other properties are unchecked.", "properties": {"barrier for holes": {"bar": "missed, with an error in a change of 0.63 eV, where 0.5 was allowed and predicting no change gives 1.03", "least_change_taken_as_resolved": "0.65 eV"}}, "failed": {"barrier for electrons": "an error in a change of 1.63 eV, against a bar of 0.50 and 1.60 for predicting no change"}}, "known_limit": "Against 12 measured cases on GaN and SiC, ten of this method's conduction edges were within about 0.8 eV, as often high as low. MgO's was about 3 eV too low, and that of an oxide of Al and Ti 1.5 eV too high. So a change in the barrier for electrons between insulators was no better than predicting none.", "caveats": ["By our own rule, a cell is partly crystallised if its cations' strongest Bragg peak is over half a perfect crystal's. Glassy ones have 0.15 to 0.4 of it, and some lie between.", "The hybrid's gaps of these glasses can miss those of real films by about 2 eV either way. Silica's is 9.9 eV against a measured 8.9 (Afanas'ev and Stesmans, 2000), and MgO's barriers on GaN are 2.3 eV for holes and 0.1 for electrons, against a measured 1.2 and 2.8 (Supardan and colleagues, 2019)."], "quench_ps": 14.1, "partly_crystallised": false, "density_g_cm3": 4.737, "optical_permittivity_zz": 3.392, "gap_ev": {"r2scan": 2.905, "hse06": 4.059, "dielectric_dependent_pbe0": 5.252, "dielectric_dependent_pbe0_with_vibrations": 5.038}, "cations": {"Ga": {"anions_around": 4.415, "median_bond_angstrom": 1.875}, "Nb": {"anions_around": 6.0, "median_bond_angstrom": 2.033}}, "largest_force_left_ev_angstrom": 0.035, "structure_from_learned_potential": {"lattice_angstrom": [[11.653, 0.0, 0.0], [0.0, 11.653, 0.0], [0.0, 0.0, 11.653]], "sites_fractional": [["O", 0.1458, 0.4013, 0.6735], ["Ga", 0.0449, 0.5706, 0.3843], ["O", 0.711, 0.8554, 0.0678], ["O", 0.946, 0.8101, 0.8815], ["Ga", 0.8002, 0.3198, 0.8064], ["O", 0.4733, 0.4593, 0.0022], ["Ga", 0.4073, 0.8901, 0.3657], ["O", 0.5789, 0.8902, 0.7229], ["O", 0.4671, 0.9449, 0.2298], ["Ga", 0.1914, 0.6312, 0.8577], ["O", 0.2983, 0.9853, 0.4342], ["O", 0.3647, 0.7542, 0.7066], ["O", 0.198, 0.5655, 0.3634], ["Nb", 0.6503, 0.0527, 0.7445], ["O", 0.5563, 0.3671, 0.5247], ["O", 0.3171, 0.6888, 0.9405], ["O", 0.0406, 0.1867, 0.6599], ["O", 0.6849, 0.227, 0.7362], ["Ga", 0.5012, 0.106, 0.2229], ["Ga", 0.5202, 0.3757, 0.1399], ["O", 0.1902, 0.3249, 0.3013], ["O", 0.3408, 0.065, 0.0062], ["O", 0.1157, 0.1128, 0.4317], ["O", 0.547, 0.6435, 0.8602], ["O", 0.8538, 0.1067, 0.4881], ["Ga", 0.2636, 0.8701, 0.7118], ["Ga", 0.669, 0.5452, 0.8186], ["O", 0.8595, 0.5788, 0.0479], ["Ga", 0.2851, 0.4581, 0.2805], ["Ga", 0.9941, 0.8139, 0.3096], ["O", 0.1377, 0.8989, 0.619], ["Ga", 0.0013, 0.4227, 0.6237], ["O", 0.1489, 0.8257, 0.3434], ["Ga", 0.4086, 0.0585, 0.5374], ["Ga", 0.4497, 0.6152, 0.9869], ["O", 0.0658, 0.6831, 0.2023], ["O", 0.9315, 0.6848, 0.3807], ["Ga", 0.5102, 0.7486, 0.7473], ["O", 0.5172, 0.6837, 0.1077], ["Ga", 0.3915, 0.1399, 0.7595], ["O", 0.9854, 0.2088, 0.1882], ["O", 0.8726, 0.8633, 0.2237], ["O", 0.3404, 0.0127, 0.6747], ["Ga", 0.0443, 0.3428, 0.2369], ["O", 0.8732, 0.4117, 0.7089], ["Ga", 0.0105, 0.5821, 0.1003], ["O", 0.0533, 0.5979, 0.9415], ["Ga", 0.8638, 0.9408, 0.5498], ["O", 0.3292, 0.1351, 0.2445], ["Ga", 0.1919, 0.0602, 0.9218], ["Ga", 0.2434, 0.1797, 0.3679], ["O", 0.5066, 0.9338, 0.4833], ["O", 0.6266, 0.7901, 0.2836], ["O", 0.9653, 0.3332, 0.4897], ["O", 0.7693, 0.5365, 0.4847], ["Ga", 0.9002, 0.657, 0.9049], ["Ga", 0.1396, 0.2749, 0.756], ["O", 0.1408, 0.1438, 0.0507], ["O", 0.1401, 0.7294, 0.7526], ["O", 0.2579, 0.8198, 0.1251], ["O", 0.2427, 0.1711, 0.814], ["O", 0.8966, 0.7729, 0.6279], ["Ga", 0.756, 0.8622, 0.3289], ["Nb", 0.6059, 0.5435, 0.5357], ["O", 0.517, 0.086, 0.8474], ["O", 0.5104, 0.5661, 0.427], ["O", 0.5662, 0.1658, 0.3567], ["Ga", 0.3768, 0.3819, 0.9041], ["O", 0.5095, 0.1473, 0.637], ["O", 0.7533, 0.0012, 0.8508], ["Ga", 0.9572, 0.1047, 0.76], ["Ga", 0.3184, 0.8437, 0.9833], ["Ga", 0.9922, 0.1792, 0.5031], ["O", 0.086, 0.442, 0.1156], ["O", 0.7075, 0.0068, 0.603], ["O", 0.9791, 0.9185, 0.4414], ["O", 0.7533, 0.8331, 0.4812], ["O", 0.4315, 0.3027, 0.7815], ["O", 0.4766, 0.2257, 0.1088], ["O", 0.0649, 0.2996, 0.9007], ["Ga", 0.5578, 0.3087, 0.6758], ["Ga", 0.8889, 0.9476, 0.9208], ["O", 0.6078, 0.0467, 0.1042], ["Ga", 0.6188, 0.8598, 0.5665], ["Ga", 0.4826, 0.2931, 0.4075], ["O", 0.8756, 0.1938, 0.8609], ["O", 0.9558, 0.4594, 0.3022], ["O", 0.5978, 0.471, 0.6975], ["Nb", 0.9737, 0.1937, 0.0226], ["O", 0.7481, 0.303, 0.3601], ["O", 0.0013, 0.5561, 0.5398], ["O", 0.7351, 0.0227, 0.2934], ["O", 0.5958, 0.6958, 0.6113], ["O", 0.2855, 0.3247, 0.0234], ["O", 0.2962, 0.5715, 0.1682], ["O", 0.0267, 0.0462, 0.8928], ["O", 0.4298, 0.3848, 0.2835], ["Ga", 0.4963, 0.036, 0.9916], ["Ga", 0.8456, 0.4067, 0.4104], ["Ga", 0.8783, 0.6592, 0.5283], ["Ga", 0.3003, 0.1875, 0.0995], ["O", 0.234, 0.915, 0.871], ["O", 0.8795, 0.0461, 0.0491], ["O", 0.3651, 0.7461, 0.334], ["O", 0.3598, 0.2097, 0.4728], ["O", 0.9281, 0.9681, 0.6957], ["O", 0.6637, 0.4261, 0.1573], ["O", 0.7137, 0.417, 0.9029], ["Ga", 0.1398, 0.9424, 0.4636], ["Ga", 0.7355, 0.1525, 0.3853], ["O", 0.473, 0.8769, 0.9909], ["O", 0.8807, 0.3232, 0.0379], ["Ga", 0.018, 0.8224, 0.7135], ["Ga", 0.1523, 0.404, 0.9789], ["Ga", 0.7728, 0.4391, 0.0517], ["Ga", 0.7651, 0.9922, 0.1395], ["Nb", 0.2422, 0.7112, 0.2397], ["Nb", 0.5703, 0.8285, 0.1384], ["O", 0.2484, 0.4805, 0.8756], ["O", 0.7904, 0.6364, 0.8025]]}, "structure_after_r2scan": {"lattice_angstrom": [[11.643, 0.201, -0.003], [0.201, 11.377, 0.003], [-0.003, 0.003, 11.93]], "sites_fractional": [["O", 0.1268, 0.4178, 0.6845], ["Ga", 0.0448, 0.565, 0.3959], ["O", 0.7166, 0.8463, 0.0674], ["O", 0.9479, 0.8089, 0.88], ["Ga", 0.7928, 0.3153, 0.8082], ["O", 0.4723, 0.4548, 0.0017], ["Ga", 0.4111, 0.889, 0.3637], ["O", 0.5719, 0.8912, 0.7192], ["O", 0.4725, 0.9422, 0.2315], ["Ga", 0.1947, 0.6308, 0.8607], ["O", 0.299, 0.9876, 0.4327], ["O", 0.365, 0.7481, 0.7027], ["O", 0.1945, 0.5684, 0.3632], ["Nb", 0.6492, 0.046, 0.7445], ["O", 0.553, 0.3641, 0.5262], ["O", 0.3232, 0.6859, 0.9376], ["O", 0.0419, 0.1936, 0.6647], ["O", 0.6821, 0.221, 0.7375], ["Ga", 0.5051, 0.1048, 0.2234], ["Ga", 0.5185, 0.3795, 0.1424], ["O", 0.189, 0.3213, 0.3028], ["O", 0.3441, 0.069, 0.0068], ["O", 0.1131, 0.1141, 0.4365], ["O", 0.5558, 0.6454, 0.8573], ["O", 0.8506, 0.1105, 0.492], ["Ga", 0.2627, 0.8693, 0.7109], ["Ga", 0.6788, 0.5458, 0.8077], ["O", 0.8593, 0.5834, 0.0459], ["Ga", 0.2802, 0.4562, 0.2816], ["Ga", 0.9974, 0.8161, 0.306], ["O", 0.1405, 0.8916, 0.612], ["Ga", 0.9834, 0.4296, 0.6281], ["O", 0.1509, 0.8333, 0.338], ["Ga", 0.4078, 0.0565, 0.5389], ["Ga", 0.4617, 0.6143, 0.9798], ["O", 0.0662, 0.698, 0.1927], ["O", 0.9348, 0.6867, 0.3752], ["Ga", 0.5098, 0.746, 0.7434], ["O", 0.5207, 0.6779, 0.1043], ["Ga", 0.3904, 0.1383, 0.7592], ["O", 0.9863, 0.2048, 0.1874], ["O", 0.8724, 0.8632, 0.2228], ["O", 0.3355, 0.0149, 0.6717], ["Ga", 0.0441, 0.3397, 0.2366], ["O", 0.8532, 0.4083, 0.705], ["Ga", 0.008, 0.5882, 0.1043], ["O", 0.0589, 0.5931, 0.9468], ["Ga", 0.8667, 0.9416, 0.553], ["O", 0.3301, 0.1329, 0.2452], ["Ga", 0.1968, 0.0655, 0.9229], ["Ga", 0.2447, 0.1708, 0.3702], ["O", 0.5078, 0.9293, 0.4824], ["O", 0.6335, 0.7818, 0.2774], ["O", 0.959, 0.3377, 0.496], ["O", 0.7648, 0.5411, 0.477], ["Ga", 0.9027, 0.6562, 0.9059], ["Ga", 0.1347, 0.2871, 0.7631], ["O", 0.1418, 0.1441, 0.0522], ["O", 0.1422, 0.7336, 0.7591], ["O", 0.2616, 0.8239, 0.1195], ["O", 0.2423, 0.178, 0.8161], ["O", 0.8974, 0.7803, 0.6236], ["Ga", 0.7567, 0.856, 0.3283], ["Nb", 0.6054, 0.5379, 0.5346], ["O", 0.5167, 0.0809, 0.8478], ["O", 0.5059, 0.5718, 0.434], ["O", 0.5677, 0.1664, 0.3547], ["Ga", 0.3747, 0.3764, 0.909], ["O", 0.5085, 0.1436, 0.6388], ["O", 0.7537, 0.9961, 0.8483], ["Ga", 0.9651, 0.1086, 0.7647], ["Ga", 0.324, 0.8438, 0.9817], ["Ga", 0.9896, 0.1809, 0.5118], ["O", 0.0818, 0.4419, 0.1195], ["O", 0.7131, 0.9911, 0.6053], ["O", 0.977, 0.9178, 0.4402], ["O", 0.754, 0.8161, 0.4754], ["O", 0.4311, 0.3024, 0.7834], ["O", 0.4773, 0.2268, 0.1137], ["O", 0.0602, 0.3036, 0.9059], ["Ga", 0.554, 0.3077, 0.6767], ["Ga", 0.8917, 0.9503, 0.9206], ["O", 0.6103, 0.0397, 0.1048], ["Ga", 0.6224, 0.8547, 0.5662], ["Ga", 0.48, 0.2941, 0.4079], ["O", 0.875, 0.1919, 0.8649], ["O", 0.9578, 0.4587, 0.307], ["O", 0.5978, 0.4698, 0.6962], ["Nb", 0.9739, 0.1928, 0.0255], ["O", 0.7478, 0.3059, 0.3556], ["O", 0.9896, 0.5634, 0.5425], ["O", 0.7351, 0.0205, 0.2936], ["O", 0.6016, 0.6924, 0.6144], ["O", 0.2816, 0.3269, 0.0268], ["O", 0.2898, 0.5688, 0.1696], ["O", 0.0315, 0.0455, 0.8961], ["O", 0.4299, 0.3887, 0.2859], ["Ga", 0.5002, 0.0373, 0.9925], ["Ga", 0.8438, 0.4091, 0.407], ["Ga", 0.866, 0.6744, 0.5156], ["Ga", 0.2979, 0.1881, 0.1047], ["O", 0.2446, 0.9192, 0.8677], ["O", 0.8782, 0.045, 0.0485], ["O", 0.3659, 0.7459, 0.3258], ["O", 0.36, 0.2097, 0.4714], ["O", 0.9372, 0.9743, 0.6945], ["O", 0.6604, 0.4326, 0.1541], ["O", 0.713, 0.4202, 0.9035], ["Ga", 0.1389, 0.9416, 0.4626], ["Ga", 0.7364, 0.153, 0.383], ["O", 0.478, 0.8749, 0.9921], ["O", 0.8776, 0.3242, 0.043], ["Ga", 0.019, 0.8221, 0.7092], ["Ga", 0.1461, 0.4117, 0.981], ["Ga", 0.7686, 0.4448, 0.0499], ["Ga", 0.7721, 0.9828, 0.1422], ["Nb", 0.242, 0.7166, 0.2337], ["Nb", 0.5757, 0.8237, 0.136], ["O", 0.2458, 0.4743, 0.8725], ["O", 0.8003, 0.6361, 0.799]]}, "run_times": ["r²SCAN and HSE06 on the channel's crystal in our DFT code (4 atoms): 11 s on 16 vCPUs (Intel Xeon).", "melt, quench and vibrations of the glass with PET-MAD, 6 runs (120 atoms): 2,551 to 3,313 s each on 4 vCPUs (AMD EPYC).", "r²SCAN relaxation of the glass in our DFT code, 6 runs (120 atoms): 232 to 789 s each on 16 vCPUs (AMD EPYC, Intel Xeon).", "levels of the glass in our DFT code, once with HSE06 and twice with dielectric-dependent PBE0, 6 runs (120 atoms): 422 to 808 s each on 16 vCPUs (AMD EPYC, Intel Xeon).", "melt and quench of the insulator on the channel with PET-MAD, 10 runs (302 atoms): 739 to 1,854 s each on 16 vCPUs (AMD EPYC, Intel Xeon).", "r²SCAN relaxation of the stack in our DFT code, 10 runs (392 atoms): 300 to 1,055 s each on 16 vCPUs (AMD EPYC, Intel Xeon)."]}